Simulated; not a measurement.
{"material": "amorphous SiO₂/largely crystalline HfO₂ with an oxide layer of 50% Ba and 50% La, at 3.6×10¹⁴ cations/cm²", "family": "thinner and thicker dipole layers between amorphous silica and largely crystalline hafnia", "design": {"dopant": "La", "codopant": "Ba", "share": 50, "cations": 4}, "added_cations_1e14_per_cm2": {"Ba": 1.81, "La": 1.81}, "method": "Learned potentials made this structure. NEP89 quenched the two films, and PET-MAD relaxed them, and then, with every mass set to 25 u, melted the middle of the stack at 5000 K, held it at 3200 K for 4.5 ps, cooled it to 1400 K in 9 ps and then to 100 K, and relaxed it. r²SCAN at 500 eV (PAW, Γ point, dipole correction) then relaxed it for up to 12 steps, towards 0.12 eV/Å. Atoms tagged 0 stayed where the potentials put them, and those tagged 2 moved as one body. The undoped stacks' and crystalline oxides' values were calculated beforehand in the DFT code, with the same PAW files. A threshold shift is the vacuum step of a blank, which is the same stack with a layer of HfO₂, less this stack's. The blank's layer has as many cations as this one. What HSE06 adds to the blank is taken from a blank with eight. No cell was tested for whether bonds still join the silica to the hafnia.", "check_against_measurements": "At this dose the method failed its check. With La, Al and Y, mean shifts from the blank were 0.165 V off, where predicting no shift gives 0.166, though the three came out in the measured order. From the stack with no layer, which wasn't the check's zero, they were 0.05 V off. The measured values were interpolated or scaled from other doses, and the other elements and quantities are unchecked at this one. No measured shift was compared for Ba. Measured with La alone, in other stacks: −55 mV for each 10¹⁴/cm² (Suarez-Segovia et al., IEEE Electron Device Letters), and −0.35 V from a cap of unknown dose (Sato et al., VLSI Symposium 2008).", "limits": "There is no silicon channel, gate metal or fixed charge, and the layer was put at the interface by hand. The potentials have no explicit long-range electrostatics. PET-MAD's energies favour large dipoles more than r²SCAN's do, so it probably exaggerates differences between layers. The slab's free faces can set its gap. The melt's height is fixed by an assumed volume for each oxide, which the added thickness mostly repeats.", "note": "This is one small glass. Its step scatters from glass to glass by 0.6 to 1.2 V, depending on the layer, so only the mean of many is a prediction. A state's shares are as the DFT code divides it among the atoms, and another division would give other shares.", "zero_of_the_shifts": "The blank only adds HfO₂ to HfO₂, which should shift nothing, yet its vacuum step lies 0.21 ± 0.05 V from that of the stack with no layer, for an unknown cause. So the zero of these shifts is unsure by about that much, and those from the blank were mostly more negative than the measured ones.", "threshold_shift_of_all_cells_V": {"mean": -0.642, "standard_error": 0.069, "cells": 128, "mean_from_the_stack_with_no_layer": -0.429}, "r2SCAN": {"vacuum_step_hafnia_less_silica_eV": -0.617, "slab_gap_eV": 4.534, "highest_filled_state_shares": {"Si": 0.0, "O": 0.95, "Hf": 0.05, "La": 0.0, "Ba": 0.0}, "lowest_empty_state_shares": {"Si": 0.0, "O": 0.4, "Hf": 0.59, "La": 0.0, "Ba": 0.0}, "threshold_shift_V": -0.049, "largest_force_left_eV_per_angstrom": 0.042, "dopants": {"Ba": {"effective_coordination_number": 5.76, "oxygen_bond_angstrom": 2.75, "share_of_its_oxygens_on_Si": 0.21, "share_of_its_oxygens_on_Hf": 0.86}, "La": {"effective_coordination_number": 6.25, "oxygen_bond_angstrom": 2.438, "share_of_its_oxygens_on_Si": 0.36, "share_of_its_oxygens_on_Hf": 0.82}}, "Si_O_Si_bridges": 44, "oxygens_on_one_Si": 8, "O_O_bonds": 0}, "structure_from_the_learned_potentials": {"cell_angstrom": [10.5, 10.5, 28.0], "elements": "Si O Si O O O O O O Si O O Si O O O Si O O O Si O O O Si O O O O O Si O Si Si Si Si Si Si O O O O O Si Si O O O Si O O Si O Si Si O O Si O Si O O O O Si O O O O O Si O O O O Hf O O O O Hf O O Hf O Hf Hf O O O O O Hf O Hf O Hf O Hf Hf Hf O Hf O Hf O Hf O Hf O O Hf O O Hf O Hf O O O O O O Hf Hf Hf Hf O O O O Hf O O O O O O O O O Hf O O O La Ba O La O O Ba O", "tags": "110101100111101110000000111110101111000111001001001010011001101110010001122221121222121211112112111212122211222112112211121112211222222211112212111111111", "positions_angstrom": [[9.941, 4.194, 12.725], [7.593, 0.728, 12.299], [9.562, 9.841, 6.492], [1.983, 6.536, 11.875], [8.583, 8.67, 5.884], [1.453, 1.067, 11.698], [3.428, 2.714, 11.378], [3.155, 3.699, 8.047], [9.185, 4.072, 5.787], [3.59, 5.985, 11.587], [3.15, 9.845, 10.506], [0.915, 9.007, 11.655], [6.497, 8.01, 9.552], [2.905, 9.26, 7.779], [4.846, 8.141, 9.245], [5.492, 3.218, 9.749], [3.287, 8.738, 9.276], [1.441, 1.63, 7.482], [7.373, 2.01, 5.966], [2.531, 6.176, 7.497], [7.741, 3.559, 6.418], [5.068, 5.57, 7.776], [2.299, 7.861, 5.556], [6.284, 1.317, 8.238], [2.116, 10.089, 11.755], [1.335, 2.865, 9.762], [8.007, 7.422, 12.647], [4.957, 1.75, 14.049], [6.202, 3.08, 12.203], [8.574, 0.166, 7.509], [6.347, 10.335, 11.665], [7.752, 3.458, 8.073], [2.678, 9.077, 14.672], [6.849, 2.601, 9.087], [4.994, 2.504, 11.124], [7.707, 2.319, 11.944], [7.122, 0.737, 6.981], [2.515, 6.272, 5.879], [0.587, 4.054, 7.502], [2.631, 9.929, 13.276], [5.325, 0.926, 11.036], [3.567, 5.482, 9.984], [2.121, 0.061, 5.578], [1.067, 1.28, 5.914], [8.575, 6.635, 11.35], [4.037, 5.784, 5.402], [10.129, 0.573, 5.579], [2.029, 7.742, 9.644], [3.575, 5.255, 8.331], [0.416, 9.106, 7.003], [9.0, 5.089, 11.721], [7.108, 8.424, 6.583], [10.417, 4.905, 14.061], [5.492, 5.781, 6.216], [1.964, 9.177, 6.453], [6.8, 9.309, 10.511], [5.742, 9.608, 12.972], [1.657, 3.068, 8.219], [7.347, 8.009, 8.142], [1.799, 2.588, 11.265], [10.015, 7.145, 10.709], [6.373, 9.893, 6.423], [4.717, 7.101, 11.889], [0.887, 3.588, 12.146], [1.067, 7.55, 10.944], [0.985, 2.749, 5.204], [1.237, 5.369, 5.331], [7.877, 2.359, 10.335], [6.233, 7.219, 5.95], [6.572, 4.59, 5.89], [0.334, 4.105, 5.902], [7.302, 6.759, 10.287], [9.151, 9.329, 17.236], [2.349, 8.145, 20.975], [0.586, 3.212, 22.79], [4.098, 7.032, 21.262], [5.843, 5.625, 20.776], [0.778, 6.757, 19.057], [4.191, 6.803, 19.109], [7.602, 0.405, 22.727], [5.538, 0.244, 18.683], [4.094, 3.216, 22.788], [0.592, 0.403, 22.733], [4.091, 1.781, 21.264], [5.386, 1.461, 17.02], [0.598, 7.029, 21.268], [0.496, 7.944, 17.326], [7.59, 3.214, 22.786], [7.254, 3.858, 18.226], [1.865, 4.04, 17.722], [2.292, 1.355, 16.971], [4.299, 4.361, 18.42], [9.34, 4.364, 22.363], [0.539, 1.591, 19.193], [7.693, 7.747, 17.236], [2.336, 0.368, 20.778], [9.476, 0.415, 18.554], [3.684, 4.863, 12.781], [7.304, 2.273, 16.866], [2.34, 4.364, 22.363], [2.264, 0.371, 18.664], [5.842, 2.896, 20.968], [2.544, 5.664, 18.657], [4.09, 5.655, 22.73], [0.588, 1.778, 21.261], [4.104, 8.464, 22.79], [5.295, 3.797, 14.213], [0.739, 9.562, 18.539], [5.843, 4.365, 22.357], [7.597, 8.464, 22.788], [5.848, 8.148, 20.967], [5.63, 0.13, 14.837], [9.471, 6.784, 16.846], [9.341, 5.624, 20.783], [6.044, 5.354, 18.683], [8.937, 2.852, 12.85], [9.351, 9.617, 22.359], [9.351, 8.146, 20.975], [5.976, 5.661, 14.044], [3.837, 9.627, 18.467], [6.78, 3.475, 15.435], [0.602, 8.461, 22.796], [3.277, 7.578, 14.487], [3.495, 2.886, 17.238], [6.139, 7.446, 13.415], [7.593, 1.78, 21.257], [5.85, 9.614, 22.358], [7.56, 6.861, 19.082], [3.949, 1.67, 19.15], [5.845, 0.372, 20.776], [7.589, 5.657, 22.735], [7.598, 7.031, 21.262], [4.094, 0.405, 22.732], [2.339, 2.892, 20.978], [9.346, 0.371, 20.772], [2.334, 5.62, 20.78], [9.298, 1.786, 17.071], [6.388, 8.404, 15.216], [7.406, 0.718, 15.446], [2.214, 6.749, 16.926], [0.592, 5.653, 22.74], [2.349, 9.614, 22.364], [7.525, 1.126, 18.947], [9.34, 2.899, 20.97], [6.174, 6.376, 16.989], [4.425, 7.913, 16.878], [9.769, 0.331, 14.837], [3.722, 3.937, 15.492], [2.118, 5.515, 14.53], [1.257, 8.988, 15.511], [3.85, 9.844, 15.528], [9.774, 4.439, 18.391], [6.378, 9.18, 17.838]]}, "structure_after_r2SCAN": {"cell_angstrom": [10.5, 10.5, 28.0], "elements": "Si O Si O O O O O O Si O O Si O O O Si O O O Si O O O Si O O O O O Si O Si Si Si Si Si Si O O O O O Si Si O O O Si O O Si O Si Si O O Si O Si O O O O Si O O O O O Si O O O O Hf O O O O Hf O O Hf O Hf Hf O O O O O Hf O Hf O Hf O Hf Hf Hf O Hf O Hf O Hf O Hf O O Hf O O Hf O Hf O O O O O O Hf Hf Hf Hf O O O O Hf O O O O O O O O O Hf O O O La Ba O La O O Ba O", "tags": "110101100111101110000000111110101111000111001001001010011001101110010001122221121222121211112112111212122211222112112211121112211222222211112212111111111", "positions_angstrom": [[9.793, 4.064, 12.662], [7.483, 0.611, 12.202], [9.562, 9.841, 6.492], [1.842, 6.444, 11.746], [8.583, 8.67, 5.884], [1.292, 0.984, 11.501], [3.331, 2.602, 11.292], [3.155, 3.699, 8.047], [9.185, 4.072, 5.787], [3.467, 5.939, 11.548], [3.067, 9.743, 10.474], [0.72, 8.918, 11.409], [6.435, 7.916, 9.505], [2.905, 9.26, 7.779], [4.796, 8.057, 9.184], [5.434, 3.186, 9.708], [3.247, 8.659, 9.246], [1.441, 1.63, 7.482], [7.373, 2.01, 5.966], [2.531, 6.176, 7.497], [7.741, 3.559, 6.418], [5.068, 5.57, 7.776], [2.299, 7.861, 5.556], [6.284, 1.317, 8.238], [1.912, 9.996, 11.603], [1.25, 2.938, 9.747], [8.042, 7.348, 12.494], [4.652, 1.686, 13.803], [6.099, 2.948, 12.123], [8.574, 0.166, 7.509], [6.222, 10.236, 11.583], [7.752, 3.458, 8.073], [2.343, 8.898, 14.49], [6.82, 2.607, 9.073], [4.898, 2.399, 11.035], [7.595, 2.207, 11.89], [7.122, 0.737, 6.981], [2.515, 6.272, 5.879], [0.587, 4.054, 7.502], [2.322, 9.816, 13.145], [5.245, 0.83, 10.894], [3.528, 5.447, 9.956], [2.121, 0.061, 5.578], [1.067, 1.28, 5.914], [8.523, 6.494, 11.208], [4.037, 5.784, 5.402], [10.129, 0.573, 5.579], [1.98, 7.655, 9.528], [3.575, 5.255, 8.331], [0.416, 9.106, 7.003], [8.918, 4.945, 11.596], [7.108, 8.424, 6.583], [10.16, 4.789, 14.014], [5.492, 5.781, 6.216], [1.964, 9.177, 6.453], [6.738, 9.194, 10.474], [5.583, 9.503, 12.862], [1.657, 3.068, 8.219], [7.347, 8.009, 8.142], [1.698, 2.523, 11.221], [9.934, 6.962, 10.488], [6.373, 9.893, 6.423], [4.577, 7.07, 11.823], [0.795, 3.468, 12.186], [0.957, 7.436, 10.773], [0.985, 2.749, 5.204], [1.237, 5.369, 5.331], [7.839, 2.315, 10.302], [6.233, 7.219, 5.95], [6.572, 4.59, 5.89], [0.334, 4.105, 5.902], [7.191, 6.622, 10.21], [8.786, 9.079, 16.964], [1.966, 7.897, 20.662], [0.203, 2.963, 22.477], [3.715, 6.783, 20.949], [5.46, 5.377, 20.463], [0.378, 6.52, 18.752], [3.797, 6.575, 18.8], [7.219, 0.156, 22.414], [5.177, 0.001, 18.384], [3.711, 2.967, 22.476], [0.209, 0.154, 22.42], [3.708, 1.532, 20.951], [5.045, 1.228, 16.688], [0.215, 6.78, 20.956], [0.104, 7.726, 17.05], [7.206, 2.966, 22.473], [6.865, 3.6, 17.975], [1.513, 3.875, 17.284], [1.958, 1.158, 16.656], [3.89, 4.116, 18.236], [8.957, 4.116, 22.05], [0.179, 1.358, 18.883], [7.315, 7.504, 16.856], [1.953, 0.12, 20.466], [9.123, 0.169, 18.27], [3.563, 4.785, 12.692], [7.0, 2.03, 16.619], [1.956, 4.115, 22.051], [1.895, 0.162, 18.347], [5.458, 2.648, 20.656], [2.166, 5.434, 18.365], [3.707, 5.407, 22.417], [0.204, 1.53, 20.948], [3.721, 8.215, 22.477], [5.136, 3.736, 14.034], [0.378, 9.342, 18.248], [5.46, 4.117, 22.045], [7.214, 8.216, 22.475], [5.465, 7.9, 20.654], [5.234, 0.102, 14.658], [9.102, 6.552, 16.527], [8.958, 5.376, 20.47], [5.672, 5.108, 18.394], [8.824, 2.714, 12.798], [8.968, 9.368, 22.046], [8.968, 7.898, 20.662], [6.034, 5.472, 13.661], [3.469, 9.41, 18.182], [6.628, 3.294, 15.192], [0.219, 8.213, 22.483], [2.91, 7.396, 14.306], [3.159, 2.687, 16.983], [6.134, 7.299, 13.204], [7.21, 1.532, 20.944], [5.467, 9.365, 22.046], [7.167, 6.583, 18.763], [3.58, 1.447, 18.827], [5.462, 0.123, 20.463], [7.206, 5.408, 22.422], [7.214, 6.783, 20.95], [3.711, 0.156, 22.419], [1.956, 2.644, 20.665], [8.963, 0.123, 20.459], [1.951, 5.372, 20.467], [8.969, 1.546, 16.799], [6.284, 8.083, 15.042], [7.074, 0.511, 15.181], [1.852, 6.564, 16.667], [0.209, 5.405, 22.427], [1.966, 9.366, 22.051], [7.156, 0.884, 18.635], [8.957, 2.65, 20.657], [5.763, 6.088, 16.682], [4.072, 7.686, 16.648], [9.433, 0.109, 14.559], [3.582, 3.817, 15.329], [1.865, 5.287, 14.446], [0.909, 8.825, 15.292], [3.548, 9.635, 15.325], [9.372, 4.273, 18.044], [6.014, 8.933, 17.573]]}, "run_times": ["melt and quench of 2 cells with the learned potential PET-MAD, 64 runs (153 atoms): 1,863 to 4,908 s each on 4 vCPUs (AMD EPYC, Intel Xeon).", "r²SCAN relaxation, 128 runs (153 atoms): 119 to 816 s each on 16 vCPUs (AMD EPYC, Intel Xeon).", "HSE06 single point, 4 runs (153 atoms): 329 to 444 s each on 16 vCPUs (AMD EPYC)."]}